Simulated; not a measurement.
{"formula": "C14H18CoN12O8", "space_group": "P-1", "property": "orbital make-up of the electronic states", "method": {"name": "r²SCAN+rVV10, with Löwdin's projections of the states", "program": "our DFT code", "known_error": "In our tests on 61 crystals, our DFT code and VASP agreed within 0.05 eV on a centre and 1 point on a share nine times in ten, but another choice of orbitals often changes a share by 10 to 60% of itself, and typically moves a centre by 0.1 eV, or by 0.3 for an early metal's d and 0.7 for a metal's p."}, "notes": ["Our DFT code projects the states on free atoms' orbitals, made orthogonal by Löwdin's method, and our own script averages over energy, so counts and shares are approximate.", "A shell's centre is the mean energy of the middle 80% of its filled states, over all its element's atoms, and its marks are the means around their 10% and 90% points. Its count includes its share of the bonds, so a formally empty shell has one too.", "Energies are from the valence-band top, and states are counted down to −12 eV. A shell may have gaps between its marks, so its centre is a mean and needn't be a level. Weight in a distant band can pull a mark far out, and the centre too.", "The shares of the highest filled and the lowest empty state are means over any states that are degenerate with them. Those within 0.3 eV can differ, since a flatter band nearby can outweigh that state.", "The rest of the states lies in shells that aren't named, such as most elements' outer s, or in no orbital, as between the atoms. Most metals' empty p shells aren't projected on, so their neighbours' counts and shares take in part of that weight.", "The remaining notes are on the crystal's structure and ground state.", "Without a U, the gap in r²SCAN+rVV10 of a compound with moments on an open d shell can be several times too narrow.", "r²SCAN+rVV10 can choose the wrong magnetic order, or give one to a crystal that really has none."], "caution": "Some of these results are doubtful; see the notes after them.", "structure": {"cell": {"a": 7.023, "b": 8.617, "c": 9.116, "alpha": 71.99, "beta": 81.67, "gamma": 88.61}, "sites": [["Co", "1a", 0, 0, 0], ["C", "2i", 0.0375, 0.8809, 0.3424], ["C", "2i", 0.0891, 0.7807, 0.4812], ["C", "2i", 0.1625, 0.6998, 0.2191], ["C", "2i", 0.209, 0.5982, 0.3607], ["C", "2i", 0.2947, 0.4403, 0.3732], ["C", "2i", 0.3247, 0.8606, 0.8216], ["C", "2i", 0.4622, 0.1159, 0.2464], ["O", "2i", 0.1118, 0.1956, 0.0468], ["O", "2i", 0.23, 0.7429, 0.8127], ["O", "2i", 0.2634, 0.9692, 0.881], ["O", "2i", 0.3026, 0.4136, 0.8086], ["N", "2i", 0.0753, 0.8406, 0.211], ["N", "2i", 0.1735, 0.6389, 0.4917], ["N", "2i", 0.3197, 0.3731, 0.2587], ["N", "2i", 0.3532, 0.3421, 0.505], ["N", "2i", 0.395, 0.2322, 0.3264], ["N", "2i", 0.4175, 0.2107, 0.4734], ["H", "2i", 0.0369, 0.006, 0.6657], ["H", "2i", 0.0028, 0.2437, 0.0975], ["H", "2i", 0.0603, 0.8122, 0.5884], ["H", "2i", 0.1808, 0.2828, 0.9559], ["H", "2i", 0.1946, 0.6663, 0.113], ["H", "2i", 0.28, 0.5286, 0.795], ["H", "2i", 0.3068, 0.3995, 0.7062], ["H", "2i", 0.3747, 0.1281, 0.1541], ["H", "2i", 0.4429, -0.0058, 0.3306]], "relaxed_in": "r²SCAN+rVV10", "starting_structure": "a measured one from the Crystallography Open Database"}, "values": {"filled_shells": {"Co 3d": {"electrons_per_atom": 7.2, "centre_eV": -1.82, "lower_mark_eV": -5.1, "upper_mark_eV": 0.0}, "C 2p": {"electrons_per_atom": 2.3, "centre_eV": -6.52, "lower_mark_eV": -9.6, "upper_mark_eV": -2.6}, "O 2p": {"electrons_per_atom": 4.9, "centre_eV": -4.68, "lower_mark_eV": -8.6, "upper_mark_eV": -2.1}, "N 2p": {"electrons_per_atom": 3.0, "centre_eV": -5.32, "lower_mark_eV": -10.0, "upper_mark_eV": -2.5}, "H 1s": {"electrons_per_atom": 0.5, "centre_eV": -7.38, "lower_mark_eV": -9.3, "upper_mark_eV": -4.6}}, "shares_within_0.3_eV_of_the_valence_band_top_percent": {"Co 3d": 89, "O 2p": 6, "C 2p": 3, "N 2p": 1, "the rest": 1}, "shares_within_0.3_eV_of_the_conduction_band_bottom_percent": {"N 2p": 46, "C 2p": 31, "Co 3d": 19, "O 2p": 1, "the rest": 3}, "shares_of_the_highest_filled_state_percent": {"Co 3d": 89, "O 2p": 6, "C 2p": 2, "N 2p": 1, "the rest": 1}, "shares_of_the_lowest_empty_state_percent": {"N 2p": 37, "Co 3d": 36, "C 2p": 23, "O 2p": 1, "the rest": 3}, "other_spins_edge_below_the_valence_band_top_eV": 0.37, "other_spins_edge_above_the_conduction_band_bottom_eV": 0.05, "top_and_bottom_have_opposite_spins": false}, "ground_state": {"method": "r²SCAN+rVV10", "program": "our DFT code", "energy_above_hull_meV_per_atom": 236, "magnetic_order": "ferromagnetic", "kind_of_order_is_decided_in_this_method": false}, "notes_on_the_results": {"notes": ["What a shell has below the lowest energy that is counted, as in the 2s bands of N, O and F, is left out, so its count can be short. That limit may run through a band here, so the marks and centres of N 2p may depend on it.", "The remaining notes are on the crystal's structure and ground state.", "Its volume ends 7% smaller than in the measured structure from which it began. The calculation leaves out thermal and zero-point expansion.", "The magnetic order is undecided, since the lowest states are too close to rank with confidence. The spins lie 7.0 Å or more apart and hardly couple, so they would be paramagnetic at all but the lowest temperatures."]}, "run_times": {"this_property": ["Our DFT code, r²SCAN+rVV10 single point with density of states (53 atoms, 36 k-points, 392-point k-mesh for the density of states, spin-polarised): 8.4 min on 16 vCPUs (AMD EPYC)."]}}